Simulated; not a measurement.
{"defect": "a dangling bond on Ga, backed by three N", "passivant": "Si in place of the Ga", "place": "0.7 Å into the GaN from interface 1, the Ga face, (0001), of GaN under HfO₂", "stack": "HfO₂ on GaN(0001)", "series": ["one dangling bond's passivants (at H165, a dangling bond on Ga, backed by three N) in a stack of HfO₂ on GaN(0001), by the passivant"], "model": "The clean cell has 263 atoms and is 11.5 × 11.5 Å in the plane. It repeats 13 Å of GaN and 10 Å of amorphous HfO₂, with no vacuum. The cell is a periodic stack of 13 Å of GaN(0001), at its own r²SCAN lattice in the plane, and 10 Å of amorphous HfO₂, of about 9.7 g/cm³. The channel's two faces have 14 Ga–O, 12 N–Hf, 3 N–H and 1 Ga–H bonds. The film has just enough oxygen to close every shell. The learned potentials NEP89 and PET-MAD melted the film and cooled it over about 110 ps, with restraints that kept the faces' chosen bonds, the layers and a small dipole, and kept it from crystallising. It was chosen from several such quenches for a clean gap and a weak field in the channel, in r²SCAN. r²SCAN made and undid 12 defects in it, to let it settle, and relaxed its atoms and its period. A real interface has many local structures, and this is only one model.", "method": "Plane-wave PAW DFT in our DFT code, with waves that fade out about a cutoff of 510 eV and end at 561, the one k-point (¼, ¼, ¼) and 0.01 eV of Gaussian smearing. The meta-GGA r²SCAN and the screened hybrid HSE06 each relaxed all the atoms, at a fixed lattice. The learned potential PET-MAD, which knows no charge, relaxed 11 starts of the bare defect and 16 with the passivant, and proposed their forms. Rough neutral single points, and then the relaxed states' orbitals, suggested which charges could be stable with the Fermi level between about -1.1 and 4.5 eV on HSE06's scale below. No charge past ±4 was tried, nor past ±2 in a cell that differs from the clean one only by an O atom or an added H. r²SCAN relaxed the likeliest forms, and any that were built by rule, with the charge +1, 0 or −1 when bare and +2, +1 or 0 with the passivant. HSE06 relaxed the lowest of them, and further starts. Each charge's lowest state was then solved again with a free spin and a search for lower electronic states. A charge counts only if it stays at the defect, and its periodic images are removed by this study's own solution of Komsa and Pasquarello's model for layered dielectrics. The single points are only of the charges that HSE06 holds. So small a cell can't show a shallow level. A layer's band edges are calculated apart, in the same functional on a k-mesh, and lined up by the potential at its inner atoms. They are the bulk material's, and lack a thin layer's confinement, though a monolayer's are those of the lone sheet. A crystal's have r²SCAN's shift from spin–orbit coupling, which nothing else has, and a glass's lie in the tails of its bands. No energy has vibrations or temperature.", "known_errors": "Against 10 measured activation energies of H₂'s reaction with dangling bonds and of the H's loss, with zero-point terms, HSE06 was 0.35 eV off on average (16% of their size). That missed our marks, but beat predicting no change between like cases. The others' mean misses were: HISS 0.36 eV (17%), r²SCAN 0.39 eV (18%). At the Si and Ge of a channel, its barriers counted from H₂ in the gas were on average 0.33 eV too low (21%), and its energies to free an H atom 0.48 eV too high (18%). Some of the measured barriers count from H₂ dissolved in the oxide, which could move that first error by 0.1 eV (6%) either way. Those are all in Si, SiGe, SiC or SiO₂, and no other material's, passivant's or step's energy was checked. r²SCAN's anharmonic X–H stretches were on average 2.6% from 12 measured ones, some of them on free surfaces. That failed our check, as it did no better between like cases than predicting no change. Against 10 measured levels of dangling bonds at Si and SiC under SiO₂, HSE06 was 0.58 eV off on average (28% of the gap). That failed our check, as it did no better between like cases than predicting no change. On Si its +1/0 levels were on average 0.31 eV too low (28%), and its 0/−1 levels 0.13 eV too high (12%). On SiC those of a C adatom over a second-layer C, which may not be the measured centre, were 2.01 eV too high (62%). On the hollow site, which was tried afterwards, its +1/0 level was 0.43 eV too low (13%), and its 0/−1 level 0.92 eV too high (28%). Against 46 measured levels of main-group defects in bulk crystals, placed in the middle of such stacks' channels, HSE06 gave a value for 43, and was 0.13 eV off on average (7% of the gap). That missed our marks, but beat predicting no change between like cases. Against 24 measured levels of transition metals placed likewise, HSE06 was 0.18 eV off on average (13% of the gap). That passed our check. Against 9 measured levels in insulators, which are less surely assigned, HSE06 gave a value for 7, and was 0.54 eV off on average (8% of the insulator's calculated gap), mostly too low. That missed our marks, but beat predicting no change between like cases. Against 36 measured valence offsets at insulators, HSE06 was 0.73 eV off on average (36% of their size), mostly too low. That missed our marks, but beat predicting no change between like cases. HSE06's isotropic hyperfine couplings were a median of 22% from 9 measured ones. That missed our marks, but beat predicting no change between like cases. This stack's HSE06 barrier for holes from GaN into amorphous HfO₂, at its (0001) face, is 0.45 eV (75%) over the median of 5 laboratories' measurements, which span 1.1 eV. This stack's HSE06 barrier for holes from GaN into amorphous HfO₂, at its (000-1) face, is 0.71 eV (51%) under one laboratory's measurement. A 4×4 k-mesh moved r²SCAN's formation energies of seven defects by up to 0.03 eV (about 1%) in a stack on Si that is 12 Å wide, and a Si vacancy's by 0.18 eV (about 5%) in one of 11 Å. The search for forms had one round unless the method says two, and it can miss a lower one, above all in a glass. After one round, a harder search put some charge over 0.1 eV lower in r²SCAN in 18 of 70 random defects, by 0.55 eV on average (19% of those formation energies) and up to 1.3. After two, a third round did so in 8 of 50 others, by 0.47 eV on average (23% of those formation energies) and up to 1.0. A state with fewer than two unpaired electrons had our DFT code's light search for lower electronic states, and its standard one lowered none of 180 such states. In 139 defects, VASP's r²SCAN levels on the same structures differed by 0.02 eV on average (0.8% of the first layer's HSE06 gap). In 73 cases drawn at random, a wider search from another seed found a passivated form over 0.1 eV lower in r²SCAN for 21, by up to 3.44 eV (74% of its binding energy). In 69 cases, VASP's r²SCAN binding energy on the same structures differed by 0.03 eV on average (0.5%).", "notes": ["Bare: At a level outside the gap of GaN, one of the two charges would in time give its carrier to those bands. It stays at the defect here, since this thin cell's gap is wider or its own atoms hold it."], "conventions": "Edges, levels and orbitals count from each functional's own valence edge of GaN, where that layer comes nearest to the bare defect. A built-in field makes that edge vary with depth, which moves any energy that changes the charge. A binding energy is what it takes to remove the passivant, and a reaction energy is negative where passivation gives energy off. A solid element has its r²SCAN structure, a dense k-mesh, and no spin unless it's Cr, Mn, Fe, Co or Ni. A hybrid's energy for a metal is a doubtful zero, as the program often warned there of an unstable state, and its search lowered Co and Ni by 0.1 to 0.3 eV an atom. An energy at an edge or at mid-gap has the Fermi level there in GaN, and each defect in its lowest held charge. Atoms keep their numbers in the clean stack, added ones follow those, and z runs across the layers. Each near atom is at its periodic image nearest the defect, so a bond may cross the cell's edge. An IAO charge is an atom's charge in our DFT code's intrinsic atomic orbitals.", "band_edges_eV": {"HSE06": {"GaN": {"valence": 0.0, "conduction": 3.21}, "amorphous HfO₂": {"valence": -1.06, "conduction": 4.5}}, "HISS": {"GaN": {"valence": 0.0, "conduction": 4.06}, "amorphous HfO₂": {"valence": -1.24, "conduction": 5.12}}, "TASK": {"GaN": {"valence": 0.0, "conduction": 3.11}, "amorphous HfO₂": {"valence": -0.93, "conduction": 4.39}}, "r²SCAN": {"GaN": {"valence": 0.0, "conduction": 2.36}, "amorphous HfO₂": {"valence": -0.84, "conduction": 3.6}}, "G₀W₀ from HSE06, in the bulk crystal, on HSE06's scale, with no like correction to the defect's levels": {"known_error": "G₀W₀'s edges aren't shown to be better than the hybrids'. It has no vertex terms or vibrations, its gap of Si is 1.41 eV, or 26% over the 1.12 measured at room temperature, and a start from r²SCAN made seven crystals' gaps 6 to 15% narrower.", "GaN": {"valence": -0.8, "conduction": 3.11}}}, "reaction_energy_at_mid-gap_eV": {"exchanging atoms with Si and α-Ga": {"HSE06": -0.42, "HISS": -0.35, "r²SCAN": -0.29}}, "effect on the gap of GaN": {"bare, it has a deep level in the gap; with the passivant, it has a deep level in the gap": ["HSE06", "HISS", "TASK", "r²SCAN"]}, "lowest_held_charges_as_the_Fermi_level_rises_through_that_gap": {"bare": {"HSE06": ["+1", "0"], "HISS": ["+1", "0", "−1"], "TASK": ["+1", "0", "−1"], "r²SCAN": ["+1", "0"]}, "passivated": {"HSE06": ["+2", "+1", "0"], "HISS": ["+2", "+1", "0"], "TASK": ["+2", "+1", "0"], "r²SCAN": ["+2", "+1", "0"]}}, "charge_transition_levels_eV": {"bare": {"+1/0": {"HSE06": 2.88, "HISS": 3.35, "TASK": 2.32, "r²SCAN": 2.18}, "0/−1": {"HSE06": 3.3, "HISS": 3.85, "TASK": 2.98, "r²SCAN": 2.68}}, "passivated": {"+2/+1": {"HSE06": 1.99, "HISS": 2.39, "TASK": 1.56, "r²SCAN": 1.32}, "+1/0": {"HSE06": 2.67, "HISS": 3.23, "TASK": 2.45, "r²SCAN": 2.14}}}, "agreement_of_the_functionals": {"all_give_the_reaction_with_the_elements_one_sign": true}, "bare_at_mid-gap_in_HSE06": [{"charge": "+1", "net_spin_moment_mu_B": 0, "atoms": [{"atom": "Ga150", "bonds_angstrom": {"N134": 1.873, "N132": 1.874, "N135": 1.882}, "bond_angles_degrees": [116.8, 118.4, 119.1], "iao_charge": 0.96, "iao_charge_in_the_clean_stack": 0.67}], "largest_move_of_a_host_atom_angstrom": {"within 5 Å": 0.47, "beyond": 0.05}, "localised_orbitals": [{"eV": 4.26, "spin": "both", "filling": 0.0, "share_on_the_near_atoms": 0.43, "largest_shares": {"Ga150": 0.23, "N135": 0.04, "N132": 0.04, "N134": 0.04}}], "included_correction_for_periodic_images_eV": 0.09}], "passivated_in_HSE06": [{"charge": "+2", "net_spin_moment_mu_B": 0, "atoms": [{"atom": "Si264", "bonds_angstrom": {"N132": 1.7, "N134": 1.701, "N135": 1.706}, "bond_angles_degrees": [118.8, 120.4, 120.5], "iao_charge": 1.49}], "new_bonds_angstrom": {"N132–Si264": 1.7, "N134–Si264": 1.7, "N135–Si264": 1.71}, "largest_move_of_a_host_atom_angstrom": {"within 5 Å": 0.16, "beyond": 0.08}, "localised_orbitals": [{"eV": 3.96, "spin": "both", "filling": 0.0, "share_on_the_near_atoms": 0.58, "largest_shares": {"Si264": 0.3, "N135": 0.05, "N132": 0.05, "N134": 0.05}}], "included_correction_for_periodic_images_eV": 0.35, "near_atoms_angstrom": {"Si264": [0.02, -0.03, -0.78], "N135": [0.46, 1.62, -0.8], "N132": [-1.62, -0.48, -0.84], "N134": [1.24, -1.21, -0.85], "Ga144": [-0.91, 2.95, -0.22], "Ga149": [0.81, -3.08, -0.11], "Ga139": [3.1, -0.7, -0.31], "Ga146": [-2.18, -2.32, -0.27], "Ga147": [-3.12, 0.81, -0.14], "Ga136": [2.31, 2.26, -0.16], "O164": [0.42, -2.81, 1.63], "N105": [0.02, -0.02, -3.4], "O159": [-0.99, 2.87, 1.67], "Ga120": [0.49, 1.8, -2.92], "Ga117": [-1.79, -0.54, -2.92], "Ga119": [1.37, -1.33, -2.92], "O154": [3.2, -0.56, 1.55]}}, {"charge": "+1", "net_spin_moment_mu_B": 1, "atoms": [{"atom": "Si264", "bonds_angstrom": {"N134": 1.785, "N132": 1.786, "N135": 1.794}, "bond_angles_degrees": [110.1, 111.3, 111.9], "iao_charge": 1.11}], "new_bonds_angstrom": {"N132–Si264": 1.79, "N134–Si264": 1.78, "N135–Si264": 1.79}, "largest_move_of_a_host_atom_angstrom": {"within 5 Å": 0.14, "beyond": 0.05}, "hirshfeld_spins": {"Si264": 0.58}, "hyperfine_couplings_MHz": [{"atom": "Si264", "isotope": "Si-29", "isotropic": -801.8, "principal_values": [-925.1, -740.3, -739.9]}, {"atom": "Ga117", "isotope": "Ga-69", "isotropic": 83.8, "principal_values": [77.1, 77.6, 96.9]}, {"atom": "Ga120", "isotope": "Ga-69", "isotropic": 83.5, "principal_values": [76.7, 77.3, 96.6]}, {"atom": "N135", "isotope": "N-14", "isotropic": 28.5, "principal_values": [25.0, 25.3, 35.1]}], "localised_orbitals": [{"eV": 0.94, "spin": "up", "filling": 1.0, "share_on_the_near_atoms": 0.87, "largest_shares": {"Si264": 0.51, "N135": 0.09, "N132": 0.09, "N134": 0.08}}, {"eV": 3.5, "spin": "down", "filling": 0.0, "share_on_the_near_atoms": 0.64, "largest_shares": {"Si264": 0.34, "N135": 0.05, "N132": 0.05}}], "included_correction_for_periodic_images_eV": 0.09}, {"charge": "0", "net_spin_moment_mu_B": 0, "atoms": [{"atom": "Si264", "bonds_angstrom": {"N132": 1.906, "N134": 1.909, "N135": 1.911}, "bond_angles_degrees": [101.2, 101.8, 103.5], "iao_charge": 0.69}], "new_bonds_angstrom": {"N132–Si264": 1.91, "N134–Si264": 1.91, "N135–Si264": 1.91}, "largest_move_of_a_host_atom_angstrom": {"within 5 Å": 0.13, "beyond": 0.02}, "localised_orbitals": [{"eV": 1.87, "spin": "both", "filling": 1.0, "share_on_the_near_atoms": 0.88, "largest_shares": {"Si264": 0.54}}], "included_correction_for_periodic_images_eV": 0.0}], "run_times": ["r²SCAN relaxation in our DFT code, 6 runs (262 to 263 atoms): 158 to 1,145 s each on 16 vCPUs (AMD EPYC, Intel Xeon).", "search of the defect's forms with the learned potential PET-MAD, 2 runs (262 atoms): 109 to 214 s each on 16 vCPUs (AMD EPYC, Intel Xeon).", "r²SCAN single point with a search for lower states in our DFT code, 4 runs (262 to 263 atoms): 174 to 245 s each on 32 vCPUs (AMD EPYC).", "r²SCAN rough single points on the proposed forms in our DFT code, 2 runs (262 atoms): 84 to 187 s each on 16 vCPUs (AMD EPYC).", "HSE06 relaxation in our DFT code (263 atoms): 33 s on one H200.", "HSE06 single point with a search for lower states in our DFT code, 4 runs (262 to 263 atoms): 1,140 to 4,549 s each on 32 vCPUs (AMD EPYC, AMD EPYC 9755, Intel Xeon).", "HSE06 relaxation in our DFT code, 3 runs (262 atoms): 409 to 1,496 s each on 32 vCPUs (AMD EPYC 9755, Intel Xeon).", "HISS single point with a search for lower states in our DFT code, 6 runs (262 atoms): 69 to 83 s each on one H100.", "HISS single point with a search for lower states in our DFT code (263 atoms): 1,463 s on 32 vCPUs (AMD EPYC).", "TASK single point with a search for lower states in our DFT code, 6 runs (262 atoms): 18 to 29 s each on one H100.", "TASK single point with a search for lower states in our DFT code (263 atoms): 170 s on 32 vCPUs (AMD EPYC).", "r²SCAN relaxation in our DFT code, 4 runs (262 atoms): 13 to 20 s each on one H100.", "r²SCAN single point with a search for lower states in our DFT code, 3 runs (262 atoms): 18 to 27 s each on one H100.", "HSE06 relaxation in our DFT code, 3 runs (262 atoms): 20 to 32 s each on one H100.", "HSE06 single point with a search for lower states in our DFT code, 3 runs (262 atoms): 56 to 62 s each on one H100."]}